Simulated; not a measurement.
{"molecule": "ScCp2", "what": "The cross section and rate for the ionisation of bis(cyclopentadienyl)scandium by electrons, with its polarisability, in the gas", "formula": "C10H10Sc", "ligands": {"Cp": "cyclopentadienyl"}, "about": "Each species is calculated as one molecule in vacuum, in its lowest form found. Molecules are chosen to fill series, and some have never been made.", "series": ["The ions of MCp2, in the gas", "The ions of ScX2, in the gas", "The ions of ScCpₙ, in the gas"], "method": {"structure": "The lowest form found of the neutral, a doublet, from starts that the learned potential OrbMol-v2 proposed. It was relaxed in ωB97X-D3(BJ), in PySCF.", "cross_section": "The binary-encounter-Bethe (BEB) model of Kim and Rudd (Phys. Rev. A 50, 3954), a formula with no fitted constant, on the binding and kinetic energies of Hartree–Fock orbitals from PySCF 2.15.1. Those are in def2-TZVP. The level with the largest share (99%) of the orbital that ωB97X-D3(BJ)'s ion lacks is moved to ωB97M-V's vertical ionisation energy, as is any that lies above that, and the others keep Hartree–Fock's energies, which are often too deep. The rates depend strongly on those levels, so they're rougher than the peak. It's the total over all the ions that a collision gives, but leaves out excitation followed by autoionisation. Orbitals of like energies are listed together. Atoms beyond Ne have that basis uncontracted, and SBKJC core potentials, after Huo and Kim (Chem. Phys. Lett. 319, 576). Ionisation from those cores is left out.", "on_G₀W₀'s_levels": "The same sum, on ωB97X-D3(BJ)'s orbitals in that basis, with their binding energies from PySCF's G₀W₀ (density-fitted, by analytic continuation), and with no level moved. Each estimates a band of the photoelectron spectrum, without spin–orbit coupling, though beyond about 20 eV a real band often breaks up into satellites. Levels that DFT puts deeper than 40 eV only keep DFT's energies, and are marked so. A level's make-up is Löwdin's, in the free atoms' orbitals. Each spin has levels of its own, which only roughly stand for the ion's multiplets.", "dipole_and_polarisability": "ωB97M-V without its VV10 term, in PySCF, with all electrons in x2c-TZVPPall and diffuse functions. The polarisability is the electronic part alone, from the dipole in small static fields."}, "checks_against_measurements": ["On 1 measured peak cross section of a transition metal's compound, BEB on Hartree–Fock's levels is off by 0.30 Å² (2.0%), but that is too few to judge. BEB on G₀W₀'s levels is off by 9.7%.", "The rates, and the cross sections away from the peak, aren't checked.", "On 23 measured first photoelectron bands of transition metals' compounds (mostly closed shells), G₀W₀ is off by a mean of 0.25 eV (2.6%) and at most 0.7 eV, which passes the limit of 5% that was set beforehand. Their deeper levels aren't checked.", "On 16 measured polarisabilities (of hydrides, halides, three metallocenes and OsO4), ωB97M-V is off by a mean of 0.31 Å³ (3.6%), which passes the limit of 6% that was set beforehand, as do its trends. It had no case like this one, so this counts as unchecked."], "vertical_ionisation_energy_eV": {"ωB97M-V": 5.27, "PBE0-D3(BJ)": 5.27, "r²SCAN-D4": 5.31, "B2GP-PLYP-D3(BJ)": 5.09}, "Hartree–Fock_orbitals_[binding_eV,kinetic_eV,electrons]": [[6.6, 65.9, 1, "moved to the ionisation energy"], [8.6, 28.6, 4], [8.9, 30.4, 4], [13.7, 27.2, 2], [14.1, 36.5, 8], [14.6, 25.6, 2], [14.8, 33.8, 8], [19.0, 25.8, 4], [19.9, 35.4, 8], [25.9, 41.1, 8], [31.5, 39.1, 4], [39.9, 56.0, 2], [41.4, 54.0, 2], [42.2, 55.8, 2], [68.5, 31.9, 2], [305.4, 435.9, 20]], "BEB_cross_section_Å²": {"8 eV": 0.459, "10 eV": 1.74, "12 eV": 3.5, "15 eV": 6.02, "20 eV": 11.2, "30 eV": 18.7, "50 eV": 24.8, "70 eV": 26.0, "100 eV": 25.2, "200 eV": 19.9, "500 eV": 11.6, "1000 eV": 7.03}, "its_peak": {"eV": 72, "Å²": 26.0}, "BEB_rate_coefficient_for_Maxwellian_electrons_m³_per_s": {"kT = 2 eV": {"value": 2.2e-15, "with_the_methods'_highest_and_lowest_ionisation_energies": [2.1e-15, 2.3e-15]}, "kT = 3 eV": {"value": 1.1e-14, "with_the_methods'_highest_and_lowest_ionisation_energies": [1.1e-14, 1.1e-14]}, "kT = 5 eV": {"value": 4.9e-14, "with_the_methods'_highest_and_lowest_ionisation_energies": [4.8e-14, 4.9e-14]}, "kT = 10 eV": {"value": 2e-13, "with_the_methods'_highest_and_lowest_ionisation_energies": [2e-13, 2.1e-13]}}, "on_G₀W₀'s_levels": {"G₀W₀_levels_[binding_eV,kinetic_eV,electrons,make-up]": [[4.8, 64.2, 1, "77% Sc 3d"], [8.5, 30.4, 4, "98% C 2p"], [8.8, 33.3, 4, "84% C 2p"], [12.4, 28.5, 2, "93% C 2p"], [12.9, 37.0, 8, "79% C 2p"], [13.2, 25.4, 2, "90% C 2p"], [13.5, 35.0, 8, "70% C 2p, 27% H 1s"], [17.2, 26.2, 4, "57% C 2p, 30% H 1s"], [17.7, 36.2, 8, "48% C 2p, 25% C 2s"], [22.2, 41.9, 8, "54% C 2s, 29% C 2p"], [26.5, 39.7, 4, "63% C 2s, 23% C 2p"], [35.5, 55.7, 2, "99% Sc 3p"], [36.5, 54.8, 4, "96% Sc 3p"], [59.4, 31.8, 2, "96% Sc 3s", "DFT's"], [279.4, 435.4, 20, "99% C 1s", "DFT's"]], "BEB_cross_section_Å²": {"8 eV": 0.638, "10 eV": 2.0, "12 eV": 3.76, "15 eV": 7.2, "20 eV": 13.2, "30 eV": 21.7, "50 eV": 28.3, "70 eV": 29.4, "100 eV": 28.3, "200 eV": 22.1, "500 eV": 12.8, "1000 eV": 7.76}, "its_peak": {"eV": 70, "Å²": 29.4}, "BEB_rate_coefficient_for_Maxwellian_electrons_m³_per_s": {"kT = 2 eV": 2.7e-15, "kT = 3 eV": 1.3e-14, "kT = 5 eV": 5.7e-14, "kT = 10 eV": 2.4e-13}, "agreement": "Its first level, at 4.84 eV, is 8% below ωB97M-V's vertical ionisation energy. Its peak is 13% above that on Hartree–Fock's levels, and its rate at kT = 3 eV is 18% above theirs."}, "in_ωB97M-V": {"dipole_moment_D": 0.31, "mean_polarisability_Å³": 20.4}, "atoms_in_ωB97X-D3(BJ)_Å": "Sc 0.000 0.000 0.000; C -1.691 0.809 1.502; C -2.273 -0.250 0.742; C -1.626 -1.462 1.117; C -0.653 -1.155 2.101; C -0.689 0.242 2.340; H -1.992 1.857 1.480; H -3.098 -0.157 0.034; H -1.848 -2.456 0.726; H 0.015 -1.869 2.585; H -0.068 0.785 3.055; C 0.996 1.532 -1.561; C 2.086 0.995 -0.819; C 2.184 -0.387 -1.121; C 1.159 -0.715 -2.042; C 0.419 0.470 -2.320; H 0.687 2.578 -1.580; H 2.743 1.551 -0.148; H 2.919 -1.081 -0.708; H 0.978 -1.701 -2.473; H -0.410 0.558 -3.024", "run_times": ["ωB97X-D3(BJ) relaxations of a neutral species, with its vibrations, and its single points in four functionals and with spin–orbit coupling, and its ions at that structure, its Hartree–Fock orbitals and its dipole in small fields, in PySCF (21 atoms): 1,344 s on 16 vCPUs (AMD EPYC).", "ωB97X-D3(BJ) single points of a neutral and its cation, with the neutral's Hartree–Fock orbitals and G0W0 levels, in PySCF (21 atoms): 845 s on 16 vCPUs (AMD EPYC)."]}